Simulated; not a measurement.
{"formula": "BaTc2F11", "space_group": "I4/mcm", "property": "effective masses", "method": {"name": "r²SCAN without spin–orbit coupling or phonons, as the bare bands' conductivity masses, averaged over each edge's carriers at 300 K", "program": "The DFT code and BoltzTraP2 26.3.1"}, "notes": ["A carrier's mass is the harmonic mean over directions.", "The distance to the next band is the least at one k-point, among the states within 0.1 eV of the edge.", "The masses are averaged over magnetic domains.", "The moments are held in their order, which a real crystal may have lost at 300 K. Another order, even of nearly the same energy, can halve or double a heavy mass.", "Values are capped at 50 mₑ. A heavier mass is only rough, and the interpolation's noise can make it far too light.", "The remaining notes are on the crystal's structure and ground state.", "r²SCAN can choose the wrong magnetic order, or give one to a crystal that really has none."], "caution": "Some of these results are doubtful; see the notes after them.", "values": {"electron_mass_mₑ": "over 50", "electron_masses_by_direction_mₑ": {"in the ab plane": "over 50", "along c": "over 50"}, "electron_density_of_states_mass_mₑ": 19, "effective_density_of_conduction_states_at_300_K_per_cm3": 2.1e+21, "distance_to_the_next_conduction_band_of_its_spin_eV": 0.02, "hole_mass_mₑ": "over 50", "hole_masses_by_direction_mₑ": {"in the ab plane": "over 50", "along c": "over 50"}, "hole_density_of_states_mass_mₑ": 17, "effective_density_of_valence_states_at_300_K_per_cm3": 1.8e+21, "distance_to_the_next_valence_band_of_its_spin_eV": 0.0}, "structure": {"cell": {"a": 9.171, "c": 11.299}, "sites": [["Ba", "4a", 0, 0, 0.25], ["Tc", "8h", 0.1549, 0.6549, 0], ["F", "4d", 0, 0.5, 0], ["F", "8h", 0.2955, 0.7955, 0], ["F", "32m", 0.0523, 0.2402, 0.3802]], "relaxed_in": "r²SCAN", "starting_structure": "a calculated one from the Alexandria database"}, "ground_state": {"method": "r²SCAN", "program": "dft", "energy_above_hull_meV_per_atom": 17, "magnetic_order": "antiferromagnetic"}, "notes_on_the_results": {"notes": ["Electrons: 79 mₑ in the ab plane and 150 along c, with a harmonic mean of 94. Their density-of-states mass, with all bands and valleys, is 19.0 mₑ. At the edge's own wavevector, the next band of its spin lies 0.02 eV higher. Among the states within 0.1 eV of the edge, that vertical distance is no smaller.", "Holes: 72 mₑ in the ab plane and 140 along c, with a harmonic mean of 86. Their density-of-states mass, with all bands and valleys, is 17.1 mₑ. At the edge's own wavevector, the next band of its spin lies 0.05 eV lower. Among the states within 0.1 eV of the edge, that vertical distance falls to zero.", "The gap of these bands, 0.14 eV, is well under HSE06's, 0.63, so their edges may be other states than the real ones, or have other shapes.", "The magnetic cell is twice as large as the crystal's primitive cell. That folds the bands, so the next band can be the same one, brought from another wavevector.", "A check of the slopes at some points suggests that the interpolation makes the holes about 12% too heavy.", "The remaining notes are on the crystal's structure and ground state.", "In its magnetic order, a distortion shifts atoms by up to 0.01 Å, which is averaged out in the structure that is given.", "Without a U, the gap in r²SCAN of a compound with moments on an open d shell can be several times too narrow."], "on_the_method": {"known_error": "We have no test on magnets or on bands as narrow as its electrons' and holes', whose masses depend strongly on the functional, and whose real carriers often hop as small polarons."}}, "run_times": {"this_property": ["r²SCAN single point with band energies, 6 runs (56 atoms, 48 k-points, spin-polarised): from 93 s (bands at 18 k-points) to 6.4 min (bands at 160 k-points) on 16 vCPUs, summing to 27 min.", "BoltzTraP2, band interpolation and Boltzmann transport (56 atoms, 24 bands, 70 irreducible k-points): 3 s on 4 vCPUs (AMD EPYC).", "Together these used 7.1 vCPU-hours."]}}